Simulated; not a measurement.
{"series": "Hf on W's site in different crystals", "what_changes": "the host, in order of its band gap", "about": "These values are gathered from the members' own records, and the series may have further members that aren't given here. A pair of members is compared in the methods that have both. The methods disagree on it if two put it in opposite orders, each by more than any stated margin, and it's otherwise too close to tell if one is within that margin. Signs are counted likewise. A percentage is null where the mean size is within the margin. Agreement between methods doesn't show that they're right.", "quantities": [{"quantity": "the acceptor level, at which it turns negative, in eV above the valence-band top", "methods_and_checks": ["Each member is one guest atom in a supercell at one k-point, corrected for the cell's size, and usually by a larger cell in r²SCAN, which in narrow gaps has four. With VASP its structures were searched for in PBEsol and relaxed in r²SCAN, with rVV10 where that is named. The hybrids HSE06 and DD-RSH-CAM, in our DFT code, start mainly from those and from each other's, and r²SCAN's levels are set against HSE06's band edges, so the three aren't independent. Spin–orbit coupling is left out. Where an element has several sites, members may be on different ones. A value that isn't settled is left out, and the members' own records have further doubts. On 104 measured levels r²SCAN was 14% of the gap off on average, which passed our mark. It missed on 3d metals on a site and in Ge. On 105 measured levels HSE06 was 13% of the gap off on average, which passed our mark. It missed on 3d metals on a site, on interstitials and in Ge. On 98 measured levels DD-RSH-CAM was 16% of the gap off on average, which passed our mark. It missed on 3d metals on a site, on interstitials, in Ge, on single acceptors, on interstitial hydrogen and on 3d metals. The tests of the method as it's run here weren't blind: the calculation, and our rules for which values count, were refined after results on those cases had been seen, though nothing was fitted to them. In earlier blind tests against measurement, all three passed our mark on hydrogen and missed it on single donors, and r²SCAN passed it on 3d metals and missed it on single acceptors. A level in the gap is never negative, so the tally of signs says nothing here."], "members": [{"member": "WSe2 (P6_3/mmc)", "r²SCAN+rVV10": 0.3, "HSE06": 0.19, "DD-RSH-CAM": 0.23}, {"member": "WS2 (P6_3/mmc)", "r²SCAN+rVV10": 0.29, "HSE06": 0.13, "DD-RSH-CAM": 0.19}], "agreement": {"margin": 0.05, "all methods": {"on_each_member's_sign": {"agree": 2, "disagree": 0}, "on_each_pair's_order": {"agree": 0, "disagree": 0, "too_close_to_tell": 1}}, "HSE06 against r²SCAN+rVV10": {"on_each_member's_sign": {"agree": 2, "disagree": 0}, "on_each_pair's_order": {"agree": 0, "disagree": 0, "too_close_to_tell": 1}, "mean_difference": -0.135, "mean_absolute_difference_as_percent_of_the_mean_size": 45.8, "mean_absolute_difference_in_changes_between_members_as_percent_of_their_mean_size": null}, "DD-RSH-CAM against r²SCAN+rVV10": {"on_each_member's_sign": {"agree": 2, "disagree": 0}, "on_each_pair's_order": {"agree": 0, "disagree": 0, "too_close_to_tell": 1}, "mean_difference": -0.085, "mean_absolute_difference_as_percent_of_the_mean_size": 28.8, "mean_absolute_difference_in_changes_between_members_as_percent_of_their_mean_size": null}}}, {"quantity": "formation energy from the elements at 0 K, with the Fermi level in mid-gap, in eV", "methods_and_checks": ["The guest comes from its element at 0 K, and any atom that it replaces returns to its own, so no compound limits their chemical potentials. The Fermi level is in the middle of HSE06's gap, and each method has its own lowest charge there. The elements have r²SCAN's structures and magnetic orders in each method, but for weak moments and moves worth under 0.05 eV, and any change that r²SCAN found in a larger supercell is added in each. Unless it's noted otherwise, the r²SCAN and rev-vdW-DF2 values are VASP's, shifted by our DFT code's difference from it on single points in r²SCAN. The HSE06 value comes from the same code and supercells as its levels, with no dispersion forces. The rev-vdW-DF2 value comes from single points in VASP on r²SCAN's structures and spins, at each charge within 0.5 eV of the lowest in r²SCAN. HSE06's and rev-vdW-DF2's formation energies haven't been checked against measurements."], "members": [{"member": "WSe2 (P6_3/mmc)", "note": "HSE06's value rests on elemental Hf and W, and a hybrid is poorly suited to a metal with partly filled d bands.", "r²SCAN+rVV10": -1.68, "HSE06": -1.67, "rev-vdW-DF2": -1.37}, {"member": "WS2 (P6_3/mmc)", "note": "HSE06's value rests on elemental Hf and W, and a hybrid is poorly suited to a metal with partly filled d bands.", "r²SCAN+rVV10": -1.6, "HSE06": -1.64, "rev-vdW-DF2": -1.37}, {"member": "WO3 (P2_1/c)", "note": "The shift of VASP's values is 0.68 eV upwards.", "r²SCAN": -0.49, "rev-vdW-DF2": -0.26}], "agreement": {"margin": 0.1, "all methods": {"on_each_member's_sign": {"agree": 3, "disagree": 0}, "on_each_pair's_order": {"agree": 0, "disagree": 0, "too_close_to_tell": 1}}, "r²SCAN+rVV10 against rev-vdW-DF2": {"on_each_member's_sign": {"agree": 2, "disagree": 0}, "on_each_pair's_order": {"agree": 0, "disagree": 0, "too_close_to_tell": 1}, "mean_difference": -0.27, "mean_absolute_difference_as_percent_of_the_mean_size": 19.7, "mean_absolute_difference_in_changes_between_members_as_percent_of_their_mean_size": null}, "HSE06 against rev-vdW-DF2": {"on_each_member's_sign": {"agree": 2, "disagree": 0}, "on_each_pair's_order": {"agree": 0, "disagree": 0, "too_close_to_tell": 1}, "mean_difference": -0.285, "mean_absolute_difference_as_percent_of_the_mean_size": 20.8, "mean_absolute_difference_in_changes_between_members_as_percent_of_their_mean_size": null}}}]}